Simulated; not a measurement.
{"material": "amorphous Ga₀.₈La₀.₂O₀.₉₁N₀.₃₉ on GaN", "family": "amorphous insulators on GaN and silicon carbide", "design": {"channel": "GaN", "host": "Ga", "guest": "La", "share": 0.2, "nitrogen": 0.3}, "what": "band alignment of amorphous Ga₀.₈La₀.₂O₀.₉₁N₀.₃₉ on GaN(0001)", "method": "The line-up is the mean of 10 stacks in r²SCAN, and the insulator's edges are the median of 6 vibrating cells in dielectric-dependent PBE0. All were quenched with the learned potential PET-MAD. The channel's edges are HSE06's, with spin–orbit coupling. The code is our DFT code, but for the channel's lattice and spin–orbit shift and the permittivity, which are VASP's. The interfaces are abrupt, with no interlayer. A stack has a gap if r²SCAN gives it over 0.3 eV at its one k-point. The others are averaged in, and the barriers are unsound if they are the majority. The optical permittivity is from r²SCAN in VASP.", "check_against_measurements": {"summary": "Barriers for holes were compared with 18 photoemission values from three groups, mostly of simple oxides on GaN. A change of insulator within one group's values was 0.63 eV off, against 1.03 eV for predicting no change, but among the metal oxides alone it was hardly better than predicting no change. Barriers for electrons failed the same check (1.6 eV off, no better than no change), and oxynitrides, the interface's own dipole and the other properties are unchecked.", "properties": {"barrier for holes": {"bar": "missed, with an error in a change of 0.63 eV, where 0.5 was allowed and predicting no change gives 1.03", "least_change_taken_as_resolved": "0.65 eV"}}, "failed": {"barrier for electrons": "an error in a change of 1.63 eV, against a bar of 0.50 and 1.60 for predicting no change"}}, "known_limit": "Against 12 measured cases on GaN and SiC, ten of this method's conduction edges were within about 0.8 eV, as often high as low. MgO's was about 3 eV too low, and that of an oxide of Al and Ti 1.5 eV too high. So a change in the barrier for electrons between insulators was no better than predicting none.", "caveats": ["By our own rule, a cell is partly crystallised if its cations' strongest Bragg peak is over half a perfect crystal's. Glassy ones have 0.15 to 0.4 of it, and some lie between.", "The hybrid's gaps of these glasses can miss those of real films by about 2 eV either way. Silica's is 9.9 eV against a measured 8.9 (Afanas'ev and Stesmans, 2000), and MgO's barriers on GaN are 2.3 eV for holes and 0.1 for electrons, against a measured 1.2 and 2.8 (Supardan and colleagues, 2019)."], "against_photoemission": "This very pair wasn't compared. In the check's Ga₂O₃ on GaN, the insulator's conduction edge over the channel's valence edge is 0.38 eV below one group's measured value, and the barrier for holes is within 0.1 eV of one group's measured value. Nitrogen moves the valence edge, and this design may miss by another amount.", "percent_of_stacks_with_a_gap": 100.0, "channel_gap_ev": 3.154, "values": {"electron_barrier_ev": 0.682, "hole_barrier_ev": -0.234, "insulator_gap_ev": 3.602, "density_g_cm3": 5.305, "optical_permittivity": 4.114}, "standard_errors_of_sampling": {"electron_barrier_ev": 0.101, "hole_barrier_ev": 0.125, "insulator_gap_ev": 0.07, "density_g_cm3": 0.042, "optical_permittivity": 0.053}, "partly_crystallised_but_counted_with_the_rest": {"stacks": "0 of 10", "cells_of_the_glass": "0 of 6"}, "definitions": "The barrier for holes is the channel's valence edge less the insulator's, and that for electrons is the insulator's conduction edge less the channel's. By our own rule, the glass's valence edge passes over one filled level for every 20 anions, which in oxides usually puts it 0.2 to 0.7 eV under the highest, and with nitrogen can put it further. Its conduction edge passes over up to as many empty levels that are spread over fewer than ten atoms.", "run_times": ["r²SCAN and HSE06 on the channel's crystal in our DFT code (4 atoms): 11 s on 16 vCPUs (Intel Xeon).", "melt, quench and vibrations of the glass with PET-MAD, 6 runs (115 atoms): 2,557 to 3,181 s each on 4 vCPUs (AMD EPYC).", "r²SCAN relaxation of the glass in our DFT code, 6 runs (115 atoms): 214 to 681 s each on 16 vCPUs (Intel Xeon).", "levels of the glass in our DFT code, once with HSE06 and twice with dielectric-dependent PBE0, 6 runs (115 atoms): 589 to 1,550 s each on 16 vCPUs (Intel Xeon).", "melt and quench of the insulator on the channel with PET-MAD, 10 runs (303 atoms): 1,294 to 3,641 s each on 16 vCPUs (AMD EPYC).", "r²SCAN relaxation of the stack in our DFT code, 10 runs (393 atoms): 434 to 1,323 s each on 16 vCPUs (Intel Xeon)."]}